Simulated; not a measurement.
{"formula": "MgZr", "space_group": "P-3m1", "property": "plasma frequency and Fermi velocity", "method": {"name": "r²SCAN", "program": "The DFT code and BoltzTraP2 26.3.1", "known_error": "In our tests on 28 metals, its plasma frequencies missed the measured ones by 13% in the median and were mostly too high, most of all in the magnets Fe and FeSn, at 1.7 and 2.6 times the measured."}, "notes": ["BoltzTraP2 interpolated the bands from 1818 irreducible k-points. The sums over the Fermi surface are at 300 K, without spin–orbit coupling. The plasma frequency is Drude's, unscreened. All electrons are taken to have one mean free path λ, which isn't calculated. Correlations that make electrons heavier are left out."], "structure": {"cell": {"a": 3.215, "c": 10.407}, "sites": [["Mg", "2d", "1/3", "2/3", 0.1251], ["Zr", "2d", "1/3", "2/3", 0.6193]], "relaxed_in": "r²SCAN", "starting_structure": "a calculated one from the Alexandria database"}, "values": {"plasma_frequency_eV": 3.48, "rms_fermi_velocity_1e5_m_per_s": 4.41, "resistivity_times_mean_free_path_1e-16_ohm_m2": 20.0, "lowest_plasma_frequency_eV": 3.03, "highest_plasma_frequency_eV": 3.68, "resistivity_times_mean_free_path_along_best_axis_1e-16_ohm_m2": 17.2, "resistivity_times_mean_free_path_along_worst_axis_1e-16_ohm_m2": 29.5}, "ground_state": {"method": "r²SCAN", "program": "dft", "energy_above_hull_meV_per_atom": 58, "magnetic_order": "none"}, "notes_on_the_results": {"notes": ["The plasma frequency is 3.68 eV in the ab plane and 3.03 along c, with a root mean square of 3.48. On their own k-mesh, these sums have 0.55 states per eV and atom at the Fermi level.", "The resistivity times λ is 17.2 × 10⁻¹⁶ Ω m² in the ab plane and 29.5 along c, with a harmonic mean of 20.0.", "The remaining notes are on the crystal's structure and ground state.", "The crystal lies 58 meV per atom above another structure of this formula, one from OQMD in space group P4/nmm."]}, "run_times": {"this_property": ["r²SCAN single point with band energies, 5 runs (4 atoms, 576 k-points): from 20 s (bands at 104 k-points) to 35 s (bands at 320 k-points) on 4 vCPUs (Intel Xeon), summing to 2.2 min.", "r²SCAN single point with band energies, 2 runs (4 atoms, 576 k-points): 8 s (bands at 660 k-points) and 9 s (bands at 1,818 k-points) on 16 vCPUs (Intel Xeon).", "BoltzTraP2, band interpolation and Boltzmann transport, 4 runs (4 atoms, 4 bands): from 4 s (104 irreducible k-points) to 20 s (1,818 irreducible k-points) on 4 vCPUs (AMD EPYC), summing to 34 s.", "Together these used 15 vCPU-minutes."]}}